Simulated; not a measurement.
{"formula": "Gd2PoS2", "space_group": "P-3m1", "property": "magnetic ground state among collinear orders", "method": {"name": "r²SCAN+rVV10", "program": "dft", "known_error": "On compounds whose moments are Gd's in our tests, it told rightly whether a magnet has a net moment or is an antiferromagnet in 74 of 88, and gave a net moment to 14 of the 68 antiferromagnets."}, "notes": ["The moments are spins alone, and a site's is that within a sphere whose radius is about 0.4 of its atom's shortest bond.", "The values with spin–orbit coupling rest on a further run, with no atom moved and the spins started along c. All the others leave it out.", "Nearly all the compounds of Po from which the hull is built are copies of like elements' compounds, so a missing competing phase is likelier than usual.", "Without spin–orbit coupling, the gap in r²SCAN+rVV10 of a compound of Pb, Bi or Po can be far wider than the real one, as it is in PbTe and Bi₂Te₃.", "With spin–orbit coupling a gap in r²SCAN+rVV10 is usually too narrow, so it needn't be nearer the real one than the gap without."], "caution": "Some of these results are doubtful; see the notes after them.", "structure": {"cell": {"a": 4.543, "c": 7.745}, "sites": [["Gd", "2d", "1/3", "2/3", 0.2738], ["Po", "1a", 0, 0, 0], ["S", "2d", "1/3", "2/3", 0.6343]], "relaxed_in": "r²SCAN+rVV10", "starting_structure": "a guess, made by putting other elements into another crystal's structure, with its cell estimated from like compounds, by learned potentials and a fit to DFT's volumes"}, "values": {"magnetic_order": "antiferromagnetic", "kind_of_order_is_decided_in_this_method": true, "net_moment_μB_per_formula_unit": 0.0, "site_moments_μB": {"Gd": [6.97, -6.97]}, "with_spin_orbit": {"sizes_of_spin_moments_μB": {"Gd": 6.94}}, "without_it_on_the_same_k_points": {"sizes_of_spin_moments_μB": {"Gd": 6.97}}, "list_of_orders": [{"order": "the ground state's order (spins opposed in 1/3 of the Gd–Gd pairs at 4.38 Å and 1/3 at 4.99 Å)", "energy_meV_per_magnetic_atom": -3.9}, {"order": "spins opposed in none of the Gd–Gd pairs at 4.38 Å and all at 4.99 Å", "energy_meV_per_magnetic_atom": -3.7}, {"order": "spins opposed in 2/3 of the Gd–Gd pairs at 4.38 Å and 1/3 at 4.99 Å", "energy_meV_per_magnetic_atom": -3.4}, {"order": "spins opposed in all of the Gd–Gd pairs at 4.38 Å and all at 4.99 Å", "energy_meV_per_magnetic_atom": -3.1}, {"order": "parallel spins", "energy_meV_per_magnetic_atom": 0}]}, "ground_state": {"method": "r²SCAN+rVV10", "program": "dft", "energy_above_hull_meV_per_atom": 0}, "notes_on_the_results": {"notes": ["By their coarse meshes of k-points, the list's energies can be several meV off.", "Spins are opposed in 1/3 of the Gd–Gd pairs at 4.38 Å and in 2/3 at 4.54 Å. The spins form (100) layers 1.3 to 2.6 Å apart, two up and two down.", "This is the lowest state found from eight collinear starts. The list's distances and energies, per Gd, are from rougher runs with fewer k-points, on the structure relaxed from parallel spins. With the full k-points, and relaxed only where that promised a gain, this state lies 3.7 meV per Gd below parallel spins. Relaxing this order promised next to no gain, so its structure is the one to which the parallel start relaxed. The list leaves out further states, from −1.5 up."]}}